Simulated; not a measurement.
{"formula": "FeAsP", "space_group": "P2_1/c", "property": "electric field gradients and quadrupole couplings", "method": {"name": "r²SCAN", "program": "dft", "known_error": "In our tests on 74 crystals, 83 quadrupole couplings of various elements lay typically 10% from the measured ones, and within 25% four times in five, though small ones can be far off."}, "notes": ["The gradients are for atoms at rest. Vzz is the tensor's principal value of largest size. A coupling is the size of eQVzz/h, for the isotope's tabulated quadrupole moment Q (Stone, IAEA, INDC(NDS)-0833, 2021).", "The remaining notes are on the crystal's structure and ground state.", "r²SCAN puts the magnetic metals Cr, Fe and Co too low in energy beside many of their compounds, so one that has been made can seem unstable, most of all where that element is among its competing phases."], "caution": "Some of these results are doubtful; see the notes after them.", "structure": {"cell": {"a": 5.595, "b": 5.799, "c": 5.807, "beta": 118.77}, "sites": [["Fe", "4e", 0.2399, 0.0064, 0.4917], ["As", "4e", 0.3353, 0.6311, 0.6659], ["P", "4e", 0.1592, 0.1372, 0.8147]], "relaxed_in": "r²SCAN", "starting_structure": "a calculated one from the Alexandria database"}, "values": {"sites": {"Fe": {"Vzz_1e21_V_per_m2": 10.3, "asymmetry": 0.95}, "As": {"Vzz_1e21_V_per_m2": -18.9, "asymmetry": 0.81, "Vzz_axis": "at 45° to its shortest bond (to Fe)", "isotope": "75As", "quadrupole_coupling_size_MHz": 142, "highest_NQR_line_MHz": 78.3}, "P": {"Vzz_1e21_V_per_m2": -8.24, "asymmetry": 0.38}}}, "ground_state": {"method": "r²SCAN", "program": "dft", "energy_above_hull_meV_per_atom": 33, "magnetic_order": "none"}, "notes_on_the_results": {"notes": ["By Löwdin's projections, As's p orbital along the axis of Vzz holds 1.31 electrons, and the two across it 1.04 each on average. These counts move charge from anions to cations, so they compare only between sites with like neighbours, and to about 0.03 electron. In our tests such counts followed large changes of a gradient, but not always those of about 10%.", "Where the asymmetry is near 1, Vzz's sign and axis say little.", "The remaining notes are on the crystal's structure and ground state.", "At its size, the gap in r²SCAN is typically 20 to 40% too narrow, by our tests, and can be under half the real one."]}, "run_times": {"this_property": ["r²SCAN single point with electric field gradients (12 atoms, 240 k-points): 20 s on 4 vCPUs (AMD EPYC).", "r²SCAN single point (12 atoms, 240 k-points): 37 s on 4 vCPUs (AMD EPYC).", "Together these used 3.8 vCPU-minutes."]}}